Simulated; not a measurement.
{"formula": "NiPt", "space_group": "P4/mmm", "property": "phonon-limited electrical resistivity", "method": {"name": "Harmonic phonons and their coupling to each spin's electrons by linear response in PBEsol, without spin–orbit coupling, and then the Boltzmann equation with the spins held in the ground state's order, whose result our own script scales to the converged plasma energies", "program": "our DFT code", "known_error": "It leaves out magnons and disorder of the spins, and in our tests it gave 0.24 to 0.79 times the measured resistivities of seven magnets that are ordered at 300 K, and Fe's current a polarisation of 21%, against 77% measured in a film (arXiv:2412.20531)."}, "notes": ["The mesh of phonons stands for a supercell 13 Å wide.", "The resistivity that is given without an axis is the inverse of the conductivity's mean over directions, any mean free path is a mean too, and each plasma energy a root mean square.", "The current is shared between the spins by Ziman's formula, as if only phonons scattered, and no collision flipped a spin.", "Magnons and disorder of the spins are left out. They add to the resistivity and mix the two spins' currents, the more so the nearer the ordering temperature is, which isn't calculated here. Spin–orbit coupling, which mixes the spins, is left out too, and may matter with Pt.", "A magnet's phonons are interpolated plainly, with no correction from the mesh for the Fermi surface, which can put λ a fifth or more off.", "These numbers are for spins that are held in order, which can itself make directions differ. If the real crystal orders only below 300 K, or not at all, then at 300 K its current isn't polarised, and any disordered moments may scatter more than the phonons do.", "It's in PBEsol since our DFT code's linear response in r²SCAN doesn't take magnets.", "The remaining notes are on the crystal's structure and ground state.", "r²SCAN can give a metal moments that are too large, or that the real one lacks, and can choose the wrong order."], "caution": "Some of these results are doubtful; see the notes after them.", "structure": {"cell": {"a": 2.71, "c": 3.572}, "sites": [["Ni", "1a", 0, 0, 0], ["Pt", "1d", 0.5, 0.5, 0.5]], "relaxed_in": "r²SCAN", "starting_structure": "a calculated one from the Materials Project"}, "values": {"resistivity_300K_microohm_cm": 4.4, "resistivity_by_axis_300K_microohm_cm": {"a": 4.2, "c": 5.0}, "current_weighted_mean_free_path_300K_nm": 24, "currents_spin_polarisation_towards_the_majority_percent": 56, "largest_size_of_that_polarisation_along_any_direction_percent": 58, "carriers_by_spin": {"majority": {"plasma_energy_eV": 4.9, "states_at_fermi_level_per_eV_per_atom": 0.3, "electron_phonon_coupling_lambda": 0.13, "transport_electron_phonon_coupling": 0.13}, "minority": {"plasma_energy_eV": 5.2, "states_at_fermi_level_per_eV_per_atom": 1.33, "electron_phonon_coupling_lambda": 0.42, "transport_electron_phonon_coupling": 0.52}}}, "ground_state": {"method": "r²SCAN", "program": "our DFT code", "energy_above_hull_meV_per_atom": 0, "magnetic_order": "ferromagnetic"}, "repeats": [{"of": "the Boltzmann equation for a magnet", "report": ["Resistivity of a magnet: ABINIT was run on the same PBEsol crystal, with norm-conserving pseudopotentials. ABINIT's moments differ from our DFT code's by 100%. Since the two codes' spheres differ, up to 35% is allowed, against 20% between our DFT code's own relaxation and linear response. So there the crystal is in another state and has no value, and the run stopped before its phonons."]}], "notes_on_the_results": {"notes": ["The values aren't for the structure given, but for the one to which it relaxes again in PBEsol, where its volume is 2.1% smaller. The moments within its atoms' spheres are 25% smaller than the ground state's, and its net moment is 1.00 μB per formula unit, against the ground state's 1.29.", "Any mean free path isn't scaled to the converged plasma energies, and its convergence wasn't checked. With an eighth of the points on the mesh for the Fermi surface, the resistivity differs by up to 5%. For any spin that carries much of the current, the full mesh's density of states is within 3% of the converged one. The phonons' own mesh wasn't refined.", "The remaining notes are on the crystal's structure and ground state.", "Learned potentials relaxed some other structures of this formula and put them higher, and DFT didn't calculate them, so one may still be lower."]}, "run_times": {"this_property": ["Our DFT code, PBEsol single point (2 atoms, 360 k-points, spin-polarised): 5 s on 4 vCPUs (AMD EPYC).", "Our DFT code, PBEsol relaxation, 2 runs (2 atoms, spin-polarised): 14 s (3,240 k-points, 5 steps) and 28 s (8,112 k-points, 6 steps) on 4 vCPUs (AMD EPYC).", "Our DFT code, PBEsol DFPT electron–phonon coupling with its ground state and Boltzmann resistivity (2 atoms, 1,728 k-points, 64-point q-mesh, 32,768-point fine k- and q-mesh, spin-polarised): 27 min on 16 vCPUs (AMD EPYC).", "Together these used 7.2 vCPU-hours."]}}